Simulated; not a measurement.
{"formula": "Mn6RhPt", "space_group": "P4/mmm", "property": "magnetic ground state among collinear orders", "method": {"name": "r²SCAN", "program": "dft", "known_error": "On metals of V to Ni other than oxides and halides in our tests, it told rightly whether a magnet has a net moment or is an antiferromagnet in 82 of 96, made strong magnets' net moments 14% too large on average, and gave moments to 13 of 22 that have no magnetic order. Its competing phases and elements may have used any of our builds. Put on one zero, their energies agreed within 0.13 meV per atom in nine of ten, but about one magnetic run in fifty ended in another state."}, "notes": ["The moments are spins alone, and a site's is that within a sphere whose radius is about 0.4 of its atom's shortest bond.", "A label such as Mn1 counts that element's sites, in the structure's order.", "The values with spin–orbit coupling rest on a further run, with no atom moved and the spins started along c. All the others leave it out.", "Moments that are too large can reverse the polarisation's sign, as they do in iron.", "In our tests r²SCAN made most magnetic metals' net moments too large, a few by over half. A weak moment can be several times too large, and even a large one may not be real.", "r²SCAN's large moments on Mn made several metals' volumes over 5% too large in our tests."], "caution": "Some of these results are doubtful; see the notes after them.", "structure": {"cell": {"a": 3.842, "c": 7.692}, "sites": [["Mn", "1a", 0, 0, 0], ["Mn", "1b", 0, 0, 0.5], ["Mn", "4i", 0, 0.5, 0.2472], ["Rh", "1c", 0.5, 0.5, 0], ["Pt", "1d", 0.5, 0.5, 0.5]], "relaxed_in": "r²SCAN", "starting_structure": "a calculated one from the Materials Project"}, "values": {"magnetic_order": "ferrimagnetic", "kind_of_order_is_decided_in_this_method": true, "net_moment_μB_per_formula_unit": 7.13, "magnetisation_T": 0.73, "site_moments_μB": {"Mn1": 3.7, "Mn2": 3.7, "Mn3": [3.71, -3.92], "Rh": 0.15, "Pt": 0.09}, "spin_polarisation_at_fermi_level_percent": -43, "with_spin_orbit": {"sizes_of_spin_moments_μB": {"Mn": {"from": 3.69, "to": 3.92}, "Rh": 0.16}, "net_spin_moment_μB_per_formula_unit": 7.08}, "without_it_on_the_same_k_points": {"sizes_of_spin_moments_μB": {"Mn": {"from": 3.69, "to": 3.93}, "Rh": 0.16}, "net_spin_moment_μB_per_formula_unit": 7.06}, "list_of_orders": [{"order": "the ground state's order (spins opposed in half of the Mn1–Mn3 pairs at 2.70 Å, none of the Mn3–Mn3 pairs at 3.80 Å and none of the Mn1–Mn1 pairs at 3.84 Å)", "energy_meV_per_magnetic_atom": -316}, {"order": "spins opposed in all of the Mn1–Mn3 pairs at 2.70 Å, none of the Mn3–Mn3 pairs at 3.80 Å and none of the Mn1–Mn1 pairs at 3.84 Å", "energy_meV_per_magnetic_atom": -314}, {"order": "spins opposed in 3/4 of the Mn1–Mn3 pairs at 2.70 Å, half of the Mn3–Mn3 pairs at 3.80 Å and none of the Mn1–Mn1 pairs at 3.84 Å", "energy_meV_per_magnetic_atom": -294}, {"order": "parallel spins", "energy_meV_per_magnetic_atom": 0}]}, "ground_state": {"method": "r²SCAN", "program": "dft", "energy_above_hull_meV_per_atom": 14}, "notes_on_the_results": {"notes": ["By their coarse meshes of k-points, the list's energies can be several meV off.", "The polarisation is averaged over about 0.1 eV, and is negative since it favours the minority spin.", "Spins are opposed in half of the Mn1–Mn3 pairs at 2.70 Å and in all of the Mn3–Mn3 pairs at 2.72 Å.", "This is the lowest state found from 30 collinear starts. The list's distances and energies, per Mn, are from rougher runs with fewer k-points, on one structure close to the final one. With the two compared states relaxed and with the full k-points, this state lies 249 meV per Mn below parallel spins. The list leaves out further states, from −278 up.", "By our own fit to the orders' energies, the couplings compete. So a non-collinear order, which this search leaves out, is likely to be lower.", "In its magnetic order, a distortion strains the crystal by up to 0.3%, which is averaged out in the structure that is given."]}}